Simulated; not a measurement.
{"formula": "Si19Te8", "space_group": "R3c", "property": "relaxed structure and formation energy", "method": {"name": "r²SCAN", "program": "dft", "known_error": "On compounds other than oxides and halides in our tests, it missed measured formation enthalpies by 0.06 eV per atom and volumes by 1.6% on average. Its competing phases and elements may have used any of our builds. Put on one zero, their energies agreed within 0.13 meV per atom in nine of ten, but about one magnetic run in fifty ended in another state."}, "notes": ["The values with spin–orbit coupling rest on a further run, with no atom moved. All the others leave it out.", "The hull is built from a list of measured and predicted phases of these elements, in the same method. Most of those were relaxed by a learned potential and then loosely by DFT, which in a few left the potential's cell as it was.", "A label such as Si1 counts that element's sites, in the structure's order.", "The formation energy is relative to diamond Si and trigonal Te.", "Our list of phases has no other structure of this formula, so none was compared."], "caution": "Some of these results are doubtful; see the notes after them.", "values": {"formation_energy_eV_per_atom": 0.046, "energy_above_hull_meV_per_atom": 109, "cohesive_energy_eV_per_atom": 3.91, "band_gap_eV": 1.12, "gap_is_direct": false, "least_direct_gap_eV": 1.15, "density_g_per_cm3": 4.4, "volume_Å3_per_atom": 21.73, "magnetic_order": "none", "formation_energy_with_spin_orbit_eV_per_atom": 0.05, "band_gap_with_spin_orbit_eV": 1.03, "least_direct_gap_with_spin_orbit_eV": 1.03, "dimensions_of_bonding": 3, "is_polar": true, "nearest_neighbours_Å": {"Si–Si": 2.35, "Si–Te": 2.59}, "neighbours": {"Si1": "3 Si at 2.39 Å and 2 Te at 2.59 and 3.15 Å [3 more Te at 3.53 Å]", "Si2": "4 Si (2 at 2.39 and 2 at 2.40 Å) [tetrahedron, angles 98 to 124°]", "Si3": "3 Si (1 at 2.35, 1 at 2.39 and 1 at 2.40 Å) and 2 Te at 2.81 and 2.98 Å", "Si4, Si6 and Si7": "3 Si at 2.35 to 2.40 Å and 1 Te at 2.59 to 2.67 Å [more Te from 3.37 Å]", "Si5": "3 Si at 2.35 Å and 1 Te at 2.61 Å [1 more Te at 3.11 Å]", "Te1": "1 Si at 2.59 Å", "Te2": "4 Si (3 at 2.67 and 1 at 3.15 Å)", "Te3": "2 Si at 2.59 and 2.98 Å (121° apart)", "Te4": "3 Si (1 at 2.60, 1 at 2.61 and 1 at 2.81 Å) [TeSi₃ trigonal pyramid]"}, "lowest_mixture_of_other_formulas": [{"formula": "Si", "share_of_atoms": 0.506}, {"formula": "Si2Te3", "space_group": "P1", "share_of_atoms": 0.494, "formation_energy_eV_per_atom": -0.129, "structure_is_from": "our own calculations"}], "energy_above_that_mixture_meV_per_atom": 109}, "structure": {"cell": {"a": 14.855, "c": 18.418}, "sites": [["Si", "6a", 0, 0, 0], ["Si", "18b", 0.0089, 0.2475, 0.3937], ["Si", "18b", 0.0583, 0.4876, 0.7486], ["Si", "18b", 0.0887, 0.1819, 0.4748], ["Si", "18b", 0.1063, 0.5477, 0.366], ["Si", "18b", 0.1531, 0.4189, 0.3789], ["Si", "18b", 0.1765, 0.4875, 0.947], ["Te", "6a", 0, 0, 0.1409], ["Te", "6a", 0, 0, 0.3292], ["Te", "18b", 0.0868, 0.4113, 0.5638], ["Te", "18b", 0.2028, 0.4182, 0.7474]], "relaxed_in": "r²SCAN", "before_relaxation": {"source": "a calculated one from the Alexandria database", "space_group": "R3c", "cell": {"a": 14.873, "c": 18.403}, "sites": [["Si", "6a", 0, 0, 0], ["Si", "18b", 0.0076, 0.2478, 0.394], ["Si", "18b", 0.0605, 0.4883, 0.7486], ["Si", "18b", 0.0873, 0.1816, 0.4745], ["Si", "18b", 0.1066, 0.5484, 0.3665], ["Si", "18b", 0.1523, 0.4188, 0.3797], ["Si", "18b", 0.1757, 0.4857, 0.9473], ["Te", "6a", 0, 0, 0.143], ["Te", "6a", 0, 0, 0.3308], ["Te", "18b", 0.0848, 0.4106, 0.5631], ["Te", "18b", 0.2056, 0.4205, 0.7461]]}}, "notes_on_the_results": {"notes": ["DFT reaches this structure both by itself and after a learned potential has taken the relaxation's first steps. No distortion of lower symmetry was looked for, except any that an order of spins or orbitals brings, so the crystal may be unstable against one.", "The relaxed crystal is itself among the listed phases, one from the Materials Project, and the Materials Project or the COD lists a sample in its space group.", "No moments survive from a start with parallel spins.", "The band gap is indirect, from a point near k = (0.17, 0, 0.17) to Γ. At their nearest, the two edges' k-points lie 0.10 Å⁻¹ apart. The least direct gap lies at Γ. Here k is in the reciprocal axes of the conventional cell.", "Without spin–orbit coupling, a narrow gap in r²SCAN of a compound of Sb, Te, Hg or Tl can be too wide as well as too narrow."]}, "run_times": {"relaxation_and_ground_state": ["The learned potential PET-MAD, first guess at the structure, which DFT may not use (54 atoms): 13 s on 4 vCPUs (Intel Xeon).", "r²SCAN single point, 3 runs (54 atoms): from 45 s (2×2×2 k-mesh) to 97 s (3×3×3 k-mesh, spin-polarised) on 4 vCPUs (Intel Xeon), summing to 4.0 min.", "r²SCAN single point (54 atoms, 32 k-points): 3 s on one H100 GPU.", "r²SCAN relaxation, 2 runs (54 atoms): 41 s (2×2×2 k-mesh, 6 steps) and 1.7 min (3×3×3 k-mesh, 7 steps) on 4 vCPUs (AMD EPYC 9R45).", "r²SCAN single point with band energies (54 atoms, 3×3×3 k-mesh, bands at 24 k-points): 54 s on 16 vCPUs (Intel Xeon).", "r²SCAN single point with band energies (54 atoms, 3×3×3 k-mesh, bands at 21 k-points): 4 s on one H100 GPU.", "r²SCAN+SOC single point with band energies (54 atoms, 2×2×2 k-mesh, bands at 9 k-points): 65 s on 16 vCPUs (Intel Xeon).", "Together these used 58 vCPU-minutes and 7 s of an H100."]}}